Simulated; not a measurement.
{"formula": "CrAsS3", "space_group": "Pnma", "property": "lattice thermal conductivity", "of": {"temperature_K": 300}, "method": {"name": "the phonons' Boltzmann equation with three-phonon, four-phonon and isotope scattering but none by spins, and wave-like tunnelling between branches, on forces from r²SCAN+rVV10", "program": "The DFT code, phono3py 4.13 and FourPhonon 1.3, with our own scripts for the force constants", "known_error": "In our test of r²SCAN+rVV10 near 300 K on 14 crystals of layers or chains, and none of molecules, it was typically a factor of 1.4 from the measured value, and mostly too high. None of those was a metal or a magnet, or held hydrogen."}, "notes": ["The crystal is taken as perfectly ordered, and any mixing of its elements on one kind of site, as in a solid solution, would usually lower the conductivity, and greatly if their masses differ widely.", "The conductivity is a mean over directions, for the perfect lattice as it is at 0 K, whether or not that survives to this temperature.", "The force constants were fitted to the forces in 70 randomly displaced supercells, with Born charges found by perturbation theory with PBEsol+U, on the crystal as relaxed in that, with a U of 2.8 eV on Cr.", "Across weak bonds the value is the least sure: in three layered crystals, other random supercells moved it by 11 to 24%, and the ratio of the best direction to the worst by up to 37%.", "The forces are those of the antiferromagnetic state that was calculated, at 0 K. Heat that the spins carry is left out, and so is their scattering of phonons. That scattering would lower the lattice's part, above all where the spins are disordered. In our test at 300 K, MnF₂, MnO and MnTe, and NiO and Fe₂O₃ with a U, came out at 0.7 to 1.4 times their measured conductivities, but Cr₂O₃ at 3.4 times.", "The strongest bonds set the cubic forces' share, which says little of a loosely held atom.", "The carriers' medians are weighted by the heat that each mode carries, and that of the free path needn't be the product of the other two. These medians follow whichever modes still carry the heat, so more scattering can raise them.", "The carriers' speed along a direction is only its part that way, and the figures that name no direction are of the mean.", "Branches are counted from the lowest at each wavevector.", "The phonons' mesh has 375 wavevectors, and a listed mode's share of the heat is that of all its equivalent wavevectors together. The modes nearest Γ also stand for the longer waves that the mesh misses, so their shares, and those of the lowest frequencies, depend on the mesh.", "Tunnelling between branches is in the conductivity, and is left out of the shares of the heat and of the medians.", "An element's sites are numbered in the order in which the structure lists them.", "The heat capacity and the diffusivity too are the vibrations' alone.", "Wavevectors q are in the reciprocal axes of the conventional cell.", "The remaining notes are on the crystal's structure and ground state.", "Without a U, the gap in r²SCAN+rVV10 of a compound with moments on an open d shell can be several times too narrow.", "r²SCAN+rVV10 can choose the wrong magnetic order, or give one to a crystal that really has none."], "caution": "The crystal's structure or ground state is in some doubt; see the notes after the results.", "values": {"conductivity_W_per_m_K": 6.5, "conductivity_by_axis_W_per_m_K": {"a": 2.3, "b": 16, "c": 1.6}, "isotopically_pure_conductivity_W_per_m_K": 6.5, "conductivity_in_100_nm_grains_W_per_m_K": 4.7, "conductivity_by_axis_within_one_100_nm_grain_W_per_m_K": {"a": 1.5, "b": 12, "c": 0.89}, "frequency_below_which_heat_is_carried_in_100_nm_grains_cm-1": {"50%": 98, "90%": 174}, "percent_of_heat_by_the_lowest_three_branches_in_100_nm_grains": 21, "lattice_thermal_diffusivity_mm2_per_s": 3.4, "isochoric_heat_capacity_MJ_per_m3_K": 1.9, "heat_carriers": {"median_free_path_nm": 22, "median_speed_km_per_s": 2.3, "median_lifetime_ps": 9.0, "percent_of_heat_capacity_that_carries_half_the_heat": 3.3}, "heat_carriers_along_the_best_direction": {"median_speed_km_per_s": 2.3, "median_lifetime_ps": 8.4, "percent_of_heat_capacity_that_carries_half_the_heat": 3.7}, "heat_carriers_along_the_worst_direction": {"median_speed_km_per_s": 1.6, "median_lifetime_ps": 30, "percent_of_heat_capacity_that_carries_half_the_heat": 0.14}, "frequency_below_which_heat_is_carried_cm-1": {"50%": 84, "90%": 157}, "percent_of_heat_by_frequency_cm-1": {"0 to 20": 6, "20 to 40": 17, "40 to 60": 15, "60 to 80": 8, "80 to 100": 14, "100 to 120": 15, "120 to 140": 9, "140 to 160": 5, "160 to 180": 4, "180 to 200": 2, "over 200": 4}, "percent_of_heat_by_branch": {"1": 10, "2": 10, "3": 11, "4": 3, "5": 9, "6": 5, "7 to 60": 52}, "modes_that_carry_the_most_heat": [{"branch": 3, "at": "q = (0, 1/15, 0)", "equivalent_wavevectors": 2, "frequency_cm-1": 37, "speed_km_per_s": 5.7, "lifetime_ps": 46, "percent_of_heat": 2.6}, {"branch": 3, "at": "q = (0, 1/15, 1/5)", "equivalent_wavevectors": 4, "frequency_cm-1": 41, "speed_km_per_s": 5.2, "lifetime_ps": 32, "percent_of_heat": 2.5}, {"branch": 5, "at": "q = (1/5, 1/15, 1/5)", "equivalent_wavevectors": 8, "frequency_cm-1": 53, "speed_km_per_s": 4.7, "lifetime_ps": 13, "percent_of_heat": 1.7}, {"branch": 2, "at": "q = (0, 0, 1/5)", "equivalent_wavevectors": 2, "frequency_cm-1": 13, "speed_km_per_s": 2.4, "lifetime_ps": 200, "percent_of_heat": 1.6}, {"branch": 1, "at": "q = (1/5, 1/15, 1/5)", "equivalent_wavevectors": 8, "frequency_cm-1": 24, "speed_km_per_s": 2.4, "lifetime_ps": 41, "percent_of_heat": 1.4}, {"branch": 1, "at": "q = (0, 1/15, 0)", "equivalent_wavevectors": 2, "frequency_cm-1": 16, "speed_km_per_s": 2.5, "lifetime_ps": 110, "percent_of_heat": 1.3}, {"branch": 3, "at": "q = (1/5, 0, 0)", "equivalent_wavevectors": 2, "frequency_cm-1": 27, "speed_km_per_s": 3.4, "lifetime_ps": 47, "percent_of_heat": 1.2}, {"branch": 5, "at": "q = (1/5, 1/15, 0)", "equivalent_wavevectors": 4, "frequency_cm-1": 51, "speed_km_per_s": 4.7, "lifetime_ps": 15, "percent_of_heat": 1.1}], "heat_capacity_weighted_anharmonic_linewidth_percent_of_frequency": 1.2, "cubic_forces_at_classical_thermal_displacements_percent_of_harmonic": 16, "four_phonon_percent_of_heat_carrying_phonons_scattering": 7, "tunnelling_percent_of_conductivity": 2}, "structure": {"cell": {"a": 8.727, "b": 3.484, "c": 12.791}, "sites": [["Cr", "4c", 0.1461, 0.25, 0.0436], ["As", "4c", 0.05, 0.25, 0.6484], ["S", "4c", 0.006, 0.25, 0.887], ["S", "4c", 0.1729, 0.25, 0.4882], ["S", "4c", 0.2898, 0.25, 0.2061]], "relaxed_in": "r²SCAN+rVV10", "starting_structure": "a calculated one from the Alexandria database"}, "ground_state": {"method": "r²SCAN+rVV10", "program": "dft", "energy_above_hull_meV_per_atom": 2, "magnetic_order": "antiferromagnetic", "kind_of_order_is_decided_in_this_method": false}, "notes_on_the_results": {"notes": ["The conductivity would be 10% higher without four-phonon scattering, and 8% lower in the relaxation-time approximation.", "Our own correction for the longest sound waves, which phono3py's mesh samples poorly, gives 8% of the conductivity.", "The grains' walls are taken to scatter every phonon. The conductivity in grains includes 0.15 W/(m K) of tunnelling, which was calculated again with the walls' scattering added to the modes' widths. The values by axis within one grain include tunnelling.", "By the fitted force constants, the lowest optical mode at Γ is 45 cm⁻¹, moving the atoms mostly along a, with 40% of its kinetic energy on S (18% on S3 and 12% on S1), 39% on As and 21% on Cr; and the lowest mode of the waves that double the cell, at q = (0, 0, 1/2), is 29 cm⁻¹, moving the atoms mostly along a, with 42% of its kinetic energy on S (14% on S1 and 14% on S3), 35% on As and 24% on Cr. Under 40 cm⁻¹ the fit can be off by tens of cm⁻¹, and can hide a weak instability. A mode can be low because its atoms are heavy, so these shares needn't show which atom is held most loosely.", "A separate calculation of its harmonic spectrum, by frozen waves, found no imaginary mode at its own wavevectors.", "The remaining notes are on the crystal's structure and ground state.", "Against the structure on which the magnetic orders were first compared, the lowest one's relaxation strains the crystal by up to 2.1% and shifts atoms by up to 0.07 Å."]}, "run_times": {"this_property": ["Drawing of randomly displaced supercells: 1 s on 4 vCPUs (AMD EPYC).", "r²SCAN+rVV10 single point, 74 runs (spin-polarised): from 18 s (60 atoms, 2×2×2 k-mesh) to 2.7 min (100 atoms, 2×2×2 k-mesh) on 16 vCPUs, summing to 71 min.", "PBEsol+U single point (20 atoms, 32 k-points, spin-polarised): 41 s on 4 vCPUs (Intel Xeon).", "PBEsol+U relaxation, 2 runs (20 atoms, spin-polarised): 49 s (165 k-points, 2 steps) and 66 s (60 k-points, 9 steps) on 16 vCPUs (Intel Xeon).", "PBEsol+U single point with band energies, 3 runs (20 atoms, 165 k-points, spin-polarised): from 30 s (bands at 8 k-points) to 37 s (bands at 12 k-points) on 16 vCPUs (Intel Xeon), summing to 1.7 min.", "PBEsol+U DFPT permittivity and Born charges with their ground state (20 atoms, 60 k-points, further k-points of its own for the field's response, spin-polarised): 3.1 min on 16 vCPUs (Intel Xeon).", "phono3py and FourPhonon, phonon Boltzmann transport with three-phonon scattering and randomly sampled four-phonon processes, after a fit of force constants to given forces (20 atoms, 375 three-phonon q-points): 4.2 min on 16 vCPUs (AMD EPYC).", "Together these used 22 vCPU-hours."]}}